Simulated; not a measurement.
{"formula": "Mn2GeSe4", "space_group": "I-42m", "property": "band gap", "method": {"name": "HSE06, without phonons or spin–orbit coupling", "program": "dft", "known_error": "In our tests on eight chalcogenides of divalent manganese, HSE06 missed the measured gap by 0.3 eV on average, and was about 1 eV too narrow in the one oxide."}, "notes": ["HSE06's band edges were sought on its k-mesh, at points where the ground state's bands lie at or near their edges, and where its own levels pointed to a narrower gap. So a place that symmetry doesn't fix is usually taken from those bands, and is only rough.", "Coordinates of k are in the reciprocal axes of the conventional cell.", "The remaining notes are on the crystal's structure and ground state.", "r²SCAN+rVV10 can choose the wrong magnetic order, or give one to a crystal that really has none."], "values": {"band_gap_eV": 2.41, "gap_type": "indirect", "valence_top_at": "near k = (0.46, 0.16, 0)", "conduction_bottom_at": "zone-boundary point k = (0, 0, 1)", "least_direct_gap_eV": 2.75, "least_direct_gap_at": "zone-boundary point k = (0.5, 0.5, 0)"}, "structure": {"cell": {"a": 5.802, "c": 10.651}, "sites": [["Mn", "4d", 0, 0.5, 0.25], ["Ge", "2a", 0, 0, 0], ["Se", "8i", 0.2479, 0.2479, 0.1143]], "relaxed_in": "r²SCAN+rVV10", "starting_structure": "a calculated one from the Alexandria database"}, "ground_state": {"method": "r²SCAN+rVV10", "program": "dft", "energy_above_hull_meV_per_atom": 23, "band_gap_eV": 1.57, "magnetic_order": "antiferromagnetic"}, "notes_on_the_results": {"notes": ["The remaining notes are on the crystal's structure and ground state.", "Another structure of this formula, a measured one (COD 1536321) in space group Pnma, lies 21 meV per atom below the crystal."]}, "run_times": {"this_property": ["HSE06 single point with band energies (7 atoms, 75 k-points, bands at 6 k-points, spin-polarised): 45 s on 16 vCPUs (AMD EPYC)."]}}